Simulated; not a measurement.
{"formula": "Na4CoO3", "space_group": "Cc", "property": "a calculation that gave no result", "of": {"calculation": "magnetocrystalline anisotropy", "settings": {"functional": "r2SCAN", "self-consistent": false}}, "method": {"name": "magnetocrystalline anisotropy, for the crystal as relaxed in r²SCAN+U (U = 2.3 eV on Co)", "program": "dft"}, "notes": ["The remaining notes are on the crystal's structure and ground state.", "In our tests on oxides, the gap in r²SCAN with a U missed measured ones by 0.5 eV on average, and was about as often too wide as too narrow.", "r²SCAN+U can choose the wrong magnetic order, or give one to a crystal that really has none."], "caution": "The crystal's structure or ground state is in some doubt; see the notes after the results.", "structure": {"cell": {"a": 10.946, "b": 5.72, "c": 8.093, "beta": 113.68}, "sites": [["Na", "4a", 0, 0.158, 0], ["Na", "4a", 0.1002, 0.2877, 0.7187], ["Na", "4a", 0.1764, 0.1646, 0.4034], ["Na", "4a", 0.4035, 0.1555, 0.8143], ["Co", "4a", 0.2726, 0.3536, 0.1199], ["O", "4a", 0.1048, 0.4946, 0.9773], ["O", "4a", 0.2226, 0.0508, 0.1622], ["O", "4a", 0.4365, 0.4916, 0.2094]], "relaxed_in": "r²SCAN+U (U = 2.3 eV on Co)", "starting_structure": "a measured one from the Crystallography Open Database"}, "ground_state": {"method": "r²SCAN+U", "program": "dft", "energy_above_hull_meV_per_atom": 0, "magnetic_order": "antiferromagnetic"}, "notes_on_the_results": {"notes": ["The anisotropy is not settled, since the spins' response to spin–orbit coupling comes out unstable. An unstable response may be the method's fault, or the calculated collinear order may be no minimum.", "The remaining notes are on the crystal's structure and ground state.", "The crystal's relaxation moved far from the starting structure."]}, "run_times": {"this_calculation": ["r²SCAN single point with force-theorem magnetic anisotropy, stopped by an error, 3 runs (32 atoms, 24 k-points, spin-polarised): 1.9 to 2.8 min each on 16 vCPUs (AMD EPYC), summing to 6.8 min."]}}